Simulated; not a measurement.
{"property": "migration barrier of a dopant or an impurity", "host": "SnO", "host_structure": "tetragonal", "guest": "Cu", "defect": "interstitial Cu", "charge": 1, "unpaired_electrons": 0, "choice_of_charge": "A rough first look in r²SCAN tried the charges +2, +1 and 0, and set aside +2 and 0, for which it had no lowest form that held its carriers. This one was taken as the only one left. It needn't be the stable one at a given Fermi level.", "definition": "The highest point of the lowest path that was found on which the guest can travel without end in at least one direction, counted from the defect's lowest form (a form is a relaxed local minimum), at a fixed charge and spin. As for diffusion in equilibrium, the path needn't pass through that form, though a guest that starts there has to get out of it first. The guest may take a host atom's site while that atom stays beside it (within 3.3 Å for the lowest form, unless the path has a lower one, and about 4.7 Å on the way, or 0.3 Å more in the larger cell). It leaves out the energy to form the defect, and any trapping at others.", "method": "Plane-wave PAW DFT in our DFT code, on the host's r²SCAN lattice, with the supercell fixed and all atoms free. Forms were relaxed from many starts and joined by climbing-image elastic bands, in r²SCAN at 420 eV, in 64 sites with one mean-value k-point. The search then went on from its low forms and hops in 216 sites with one mean-value k-point. In all it took 60 relaxations and 32 bands in r²SCAN. r²SCAN's barrier is from single points on the deciding structures, at 520 eV with 2×2×2 k-points. HSE06's adds to each of those the change from r²SCAN to HSE06 in the 64-site cell, where both relaxed the forms and the bands. HSE06 had no search of its own. The barrier has no spin polarisation. Single points at 420 eV, with the searches' k-points, then tested the lowest form and the highest saddle against r²SCAN's triplet and, if that lay under 2.5 eV above, against a start with opposite spins. Warnings about magnetism can come from those. A charged cell has a uniform background, and no correction, which would nearly cancel in a barrier. There is no zero-point, thermal, spin–orbit or added dispersion term.", "known_errors": "Against measured barriers of interstitials, r²SCAN missed 13 in covalent semiconductors, mostly silicon, by 0.11 eV on average (at worst 0.75 too low); 5 of H, Li and He in TiO₂, SnO₂ and In₂O₃ by 0.42 eV on average (at worst 1.15 too low); and 10 loosely measured ones, most in nitrides, by 0.43 eV on average (at worst 1.15 too low). HSE06 did about as well. None was of a halogen or in HfO₂, ZrO₂ or Al₂O₃, and a measured barrier can include trapping or be along a harder direction. The search can miss a lower form or path. A second one, with other random starts and twice the effort, moved 3 of 97 barriers by over 0.1 eV. VASP, on the same structures, came within 0.02 eV of 18 r²SCAN barriers of closed-shell defects in hosts with a gap, on average, and 0.11 at worst.", "migration_barrier_eV": {"r2SCAN": 0.66, "HSE06": 0.6}, "r2SCAN_barrier_is_for_travel": "within the (0 0 1) plane", "directions": {"about": "These are r²SCAN's as relaxed, and those by extent count from form A. Directions and planes are in the conventional cell, and stand for their equivalents, which together may span more dimensions than one path does. All but the lowest had a lighter search, and so are upper bounds.", "r2SCAN_barriers_by_extent_of_travel_eV": {"within the (0 0 1) plane": 0.66, "in all three dimensions": 1.67}}, "path": {"about": "Structures and energies here are r²SCAN's as relaxed, before the final single points, and energies count from form A. A letter stands for all of a form's copies by symmetry, and a hop may be taken either way. Up to five of the lowest forms are listed, with those on the path. Other atoms than those named may lie well off their sites.", "forms": {"A": {"r2SCAN_energy_eV": 0.0, "is": "Cu between the sites. Nearest to the guest are 4 Sn at 2.48 Å and 2 O at 3.05 Å."}, "B": {"r2SCAN_energy_eV": 0.71, "is": "Cu between the sites. Nearest to the guest are 2 O at 2.12 Å and 2 Sn at 2.45 to 2.50 Å."}, "C": {"r2SCAN_energy_eV": 1.57, "is": "Cu between the sites. Nearest to the guest are 2 O at 1.77 Å."}}, "hops": [{"hop": 1, "between": ["A", "A"], "largest_moves": "Cu by 3.8 Å", "r2SCAN_energies_along_it_eV": [0.0, 0.23, 0.52, 0.66, 0.56, 0.29, 0.15, 0.0], "is_the_highest": true}], "a_sequence_of_hops_that_repeats": [1], "at_the_highest_saddle": "Nearest to the guest are 2 O at 2.25 Å, 1 Sn at 2.40 Å and 2 O at 2.78 Å."}, "r2SCAN_as_relaxed_by_sites_in_the_supercell_eV": {"64": 0.59, "216": 0.66, "64, for the larger cell's form and saddle": 0.59}, "structures": {"about": "The cells are the host's r²SCAN ones. The atoms are those within 4.5 Å of the guest, in Å from it, as r²SCAN relaxed them. The saddle needn't lie beside the lowest form.", "space_group": "P4/nmm (129)", "conventional_cell_ang": [[3.808, 0.0, 0.0], [0.0, 3.808, 0.0], [0.0, 0.0, 4.94]], "supercell_ang": [[-11.423, 11.423, 0.0], [-11.423, -11.423, 0.0], [11.423, 0.0, 14.819]], "lowest_form": ["Cu 0.00 0.00 0.00", "Sn 1.79 0.00 1.72", "Sn -1.79 0.00 1.71", "Sn 0.00 -1.79 -1.72", "Sn 0.00 1.79 -1.72", "O 0.00 0.00 3.05", "O 0.00 0.00 -3.05", "O 1.87 -1.93 2.69", "O -1.87 -1.92 2.69", "O 1.93 1.87 -2.69", "O 1.87 1.93 2.69", "O 1.92 -1.87 -2.69", "O -1.92 -1.87 -2.69", "O -1.93 1.87 -2.69", "O -1.87 1.93 2.69", "Sn 0.00 -2.02 3.91", "Sn 2.02 0.00 -3.91", "Sn 0.00 2.02 3.91", "Sn -2.02 0.00 -3.91", "Sn 3.78 -1.88 -1.42", "Sn -3.78 -1.88 -1.42", "Sn 1.88 -3.78 1.42", "Sn 1.88 3.78 1.42", "Sn 3.78 1.88 -1.42", "Sn -1.88 -3.78 1.42", "Sn -1.88 3.78 1.42", "Sn -3.78 1.88 -1.42"], "highest_saddle": ["Cu 0.00 0.00 0.00", "O 0.00 -1.64 -1.55", "O 0.00 1.64 -1.55", "Sn 0.00 0.00 2.40", "O 2.08 0.00 -1.85", "O -2.08 0.00 -1.85", "Sn 2.05 -1.86 -0.59", "Sn -2.05 -1.86 -0.59", "Sn 2.05 1.86 -0.59", "Sn -2.05 1.86 -0.59", "Sn 0.00 0.00 -2.94", "O 1.94 0.00 3.31", "O -1.94 0.00 3.31", "O 0.00 -1.85 3.40", "O 0.00 1.85 3.40", "Sn 0.00 -3.75 2.13", "Sn 0.00 3.75 2.13", "Sn 3.84 0.00 2.13", "Sn -3.85 0.00 2.13", "O 1.86 -3.70 -1.72", "O -1.86 -3.70 -1.72", "O 1.86 3.70 -1.72", "O -1.86 3.70 -1.72"]}, "warnings_in_any_run_including_those_set_aside": {"cutoff_below_recommended": "The cutoff of 420 eV is below the recommended 500 eV.", "lost_moment": "An atom or the cell lost its initial magnetic moment.", "barrier_in_doubt": "The path is highest at an end point, so it has no barrier, to the accuracy of force_tolerance.", "neb_end_point": "The last end point has a residual force of 0.0556 eV/Å, so the barrier from this end point is underestimated.", "no_starting_moments": "The calculation may have missed a lower-energy magnetic state."}, "run_times": ["a first look at one charge, with several r²SCAN relaxations side by side, in our DFT code (65 atoms): 277 s on 16 vCPUs (AMD EPYC).", "a stretch of the search, which is many r²SCAN relaxations and elastic bands, in our DFT code, 2 runs (65 to 217 atoms): 2,986 to 6,807 s each on 16 vCPUs (AMD EPYC).", "r²SCAN single point, in our DFT code, 2 runs (65 atoms): 14 to 19 s each on 16 vCPUs (AMD EPYC).", "r²SCAN single point, at the higher cutoff and on the finer mesh, in our DFT code, 4 runs (217 atoms): 349 to 441 s each on 16 vCPUs (AMD EPYC).", "relaxations in r²SCAN and then in HSE06, in our DFT code (65 atoms): 80 s on 16 vCPUs (AMD EPYC).", "elastic bands in r²SCAN and then in HSE06, with their ends' relaxations, in our DFT code, 3 runs (65 atoms): 360 to 667 s each on 16 vCPUs (AMD EPYC).", "HSE06 single point, in our DFT code (65 atoms): 53 s on 16 vCPUs (AMD EPYC).", "r²SCAN single points that test a closed shell against spin-polarised states, in our DFT code (217 atoms): 771 s on 16 vCPUs (AMD EPYC).", "r²SCAN and HSE06 single points that test a closed shell against spin-polarised states, in our DFT code, 2 runs (65 atoms): 341 to 414 s each on 16 vCPUs (AMD EPYC)."]}